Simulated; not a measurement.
{"step": "SiClF2* → SiClF* + F*", "face": "CsCl-type RuSi(110)", "about": "Part of a network of reactions for the thermal atomic layer deposition of RuSi on itself. The slab was cut from the crystal at rev-vdW-DF2's lattice (a = 2.931 Å), and is 6.3 Å thick, with its lowest 50% of atoms held and Ru and Si outermost. In rev-vdW-DF2 it had the lowest surface energy of 8 endings of 5 low-index faces that aren't polar, each in its smallest cell, at chemical potentials midway between those of the film's equilibria with its two neighbouring solids. In rev-vdW-DF2's tests of this slab with Cl, CO and an adatom, a finer k-mesh than the energies' moved an energy of adsorption by up to 0.03 eV (1.5%), a wider cell (where the site was the same) by 0.02 eV (1.1%), and more held layers by 0.04 eV (2.2%), where the percentages are of those energies' mean size. The film is taken to be this form of the crystal, though it may grow in another, or be amorphous.", "method": "Plane-wave PAW DFT in our DFT code. rev-vdW-DF2 made the structures and vibrations, from starts that learned potentials proposed, and r²SCAN+rVV10, optB88-vdW and RPBE are single points on those structures. optB88-vdW is close kin to rev-vdW-DF2, so their agreement shows little, and RPBE has no dispersion, so it binds large fragments too weakly. A star marks what is adsorbed. Each fragment is alone in its cell on a clean face, where a film that grows is crowded and rough. Energies are electronic, with no zero-point energy unless they say so. The slab is Ru32Si32, with its lowest 32 atoms held, in a cell of 0.97 nm² by 22.5 Å, with a dipole correction. Its k-mesh is 2×2 shifted for structures and 3×3 for energies, which are extrapolated from a Gaussian smearing of 0.2 eV. Each energy had a search for lower electronic states. rev-vdW-DF2's also tested for a magnet, and the other methods have spin only where it found one. Wavenumbers are with the slab held still, so by the reduced mass the stretch of a bond to one of its atoms is too low, by up to about half where that atom is much the lighter. Reactants and products are each at their lowest found, and apart, from runs that aren't among those timed here. Atoms count as bonded within 1.22 times the sum of their covalent radii plus 0.1 Å, and hollows of different stacking aren't told apart.", "search": "The learned potential PET-MAD began 18 scans and 40 guesses with the bonds half made, and refined the lowest, which it also tried at 24 other places. Another learned potential climbed from 32 copies of the lowest tops. DFT tried 2 of the lowest paths, and a lower one may exist. Moves between sites and conformers are taken to be faster than the step. One calculator jumped between all these structures, which is the likely cause of any warning on its trajectory's energy.", "known_errors": ["Against 15 barriers of small molecules on Ru, Rh, Ir and NiAl, derived from measurements (three are those of functionals that match molecular beams, one of them RPBE), the mean absolute error was 0.41 eV (46% of the mean size) in rev-vdW-DF2, 0.50 (55%) in r²SCAN+rVV10, 0.35 (39%) in optB88-vdW and 0.16 (18%) in RPBE. On average rev-vdW-DF2 put the 7 from the gas 0.56 eV (77%) too low, the 5 splittings on the surface 0.29 eV (31%) too low and the 3 recombinations 0.28 eV (22%) too high. In rev-vdW-DF2, 29 differences between them of over 0.2 eV (0.87 on average) were 58% off, and 86% had the right sign. So rev-vdW-DF2 missed our pass mark (0.2 eV and 25%, with differences under 50% off and 85% right in sign). RPBE met it. Trends between faces are barely tested. No measured case had a halogen, a precursor or a large ligand, or was on Mo or a silicide.", "A random 162 steps were searched again on PET-MAD alone, about three times as hard and from another seed. In rev-vdW-DF2 its top was over 0.1 eV lower (about 14% of a typical barrier) in 24, and that much higher in 11. Only 10 of the lower ones were converged saddles that lead to the products, and those were at most 0.5 eV lower.", "As a test of the program alone, VASP made r²SCAN+rVV10 single points on the same structures for 1099 steps of smaller fragments without spin. Its barriers differed from our DFT code's by a mean 0.004 eV (0.6% of their mean size), and by at most 0.03."], "outcome": "The top is a saddle that was converged on DFT's forces, with a negative curvature along its mode. DFT relaxations from its two sides gave the structures before and after it. Those could stop at 0.05 eV/Å, so either may be a shelf and no true minimum.", "top_above_the_reactants_eV": {"rev-vdW-DF2": 1.18, "r²SCAN+rVV10": 1.33, "optB88-vdW": 1.11, "RPBE": 1.22, "range": "0.22 eV, 18% of their mean size (0.22 eV without RPBE)"}, "reaction_energy_eV": {"rev-vdW-DF2": 0.79, "r²SCAN+rVV10": 0.95, "optB88-vdW": 0.69, "RPBE": 0.65, "range": "0.30 eV, 39% of their mean size (0.26 eV without RPBE)", "signs": "agree"}, "rates": {"about": "By transition-state theory, at kT/h over the highest in free energy of the top and the two sides, with no tunnelling, diffusion or count of equivalent paths. Where two fragments meet, a constant is per site, and is to be multiplied by both coverages. The adsorbate's atoms vibrate harmonically on a rigid slab, with imaginary modes and those under 50 cm⁻¹ raised to that, which understates the entropy of what is loosely bound.", "°C": [200, 300, 400], "forward": {"rev-vdW-DF2_zero_point_change_to_the_top_eV": -0.03, "rev-vdW-DF2_prefactor_over_the_top_at_300_°C_per_s": "3.1e+12", "log10_rate_constant_per_s": {"rev-vdW-DF2": [0.2, 2.3, 3.9], "r²SCAN+rVV10": [-1.4, 1.1, 2.8], "optB88-vdW": [0.9, 3.0, 4.4], "RPBE": [-0.2, 2.0, 3.6], "range": [2.3, 1.9, 1.6], "range_without_RPBE": [2.3, 1.9, 1.6]}}, "backward": {"rev-vdW-DF2_zero_point_change_to_the_top_eV": 0.0, "rev-vdW-DF2_prefactor_over_the_top_at_300_°C_per_s": "1.4e+12", "log10_rate_constant_per_s": {"rev-vdW-DF2": [8.0, 8.7, 9.2], "r²SCAN+rVV10": [8.2, 8.9, 9.4], "optB88-vdW": [7.7, 8.5, 9.0], "RPBE": [6.1, 7.2, 7.9], "range": [2.1, 1.7, 1.5], "range_without_RPBE": [0.5, 0.4, 0.4]}}}, "in_rev-vdW-DF2": {"apart": {"SiClF2*": "Si to 1 Ru; Cl to 1 Ru", "F*": "F to 1 Si", "SiClF*": "Si to 2 Ru and 2 Si"}, "along_the_path": {"before": {"eV_against_the_top_on_the_structures_mesh": -1.21, "parting_Si2–F3_Å": 1.61, "bonded": "Si to 1 Ru; Cl to 1 Ru"}, "top": {"eV_against_the_top_on_the_structures_mesh": 0.0, "parting_Si2–F3_Å": 2.84, "bonded": "Si to 1 Ru and 1 Si; F to 1 Si; Cl to 1 Ru"}, "after": {"eV_against_the_top_on_the_structures_mesh": -0.01, "parting_Si2–F3_Å": 3.15, "bonded": "Si to 1 Ru and 1 Si; F to 1 Si; Cl to 1 Ru"}}, "at_the_top": {"bonds_to_the_slab_Å": {"Si2–Ru(s)": [2.24], "Si2–Si(s)": [2.87], "F3–Si(s)": [1.66], "Cl4–Ru(s)": [2.76]}, "own_bonds_Å": {"F1–Si2": 1.6, "Si2–Cl4": 2.12}, "bader_charge_e": -0.61, "bader_charges_e": {"F1": -0.84, "Si2": 1.78, "F3": -0.88, "Cl4": -0.67}, "work_function_eV": {"clean": 5.14, "with_it": 5.26}, "d_band_centre_of_the_bonded_atoms_when_clean_eV": -1.33, "largest_move_of_a_slab_atom_Å": 0.61, "wavenumbers_cm-1": "26i 53 91 122 128 166 187 196 293 468 555 871", "structure_Å": "F1 0.00 0.00 3.44; Si2 0.75 0.34 2.07; F3 3.42 -0.61 2.25; Cl4 1.93 2.00 2.63; Si(s) -0.18 1.98 -0.09; Ru(s) 0.84 -0.46 -0.02; Si(s) 3.32 -0.59 0.59; Ru(s) 2.49 1.92 -0.07"}}, "run_times": ["a search for a fragment's poses with the learned potential PET-MAD (68 atoms): 351 s on 16 vCPUs (Intel Xeon).", "a search for a step's saddles with the learned potential PET-MAD (68 atoms): 1,058 s on 16 vCPUs (AMD EPYC).", "rev-vdW-DF2 search for a saddle and its ends in our DFT code, with the learned potential PET-MAD choosing the steps, 2 runs (68 atoms): 151 to 482 s each on 16 vCPUs (AMD EPYC, Intel Xeon).", "rev-vdW-DF2 relaxation of a slab in our DFT code (64 atoms): 22 s on 16 vCPUs (AMD EPYC).", "rev-vdW-DF2 single point on a slab in our DFT code, with a search for lower electronic states, 3 runs (64 to 68 atoms): 13 to 187 s each on 16 vCPUs (AMD EPYC).", "r²SCAN+rVV10 single point on a slab in our DFT code, with a search for lower electronic states, 2 runs (64 to 68 atoms): 57 to 98 s each on 16 vCPUs (AMD EPYC).", "optB88-vdW single point on a slab in our DFT code, with a search for lower electronic states, 2 runs (64 to 68 atoms): 25 to 71 s each on 16 vCPUs (AMD EPYC).", "RPBE single point on a slab in our DFT code, with a search for lower electronic states, 2 runs (64 to 68 atoms): 15 to 20 s each on 16 vCPUs (AMD EPYC).", "searches for saddles and their ends with a learned potential, and not DFT (68 atoms): 39 s on one shared H100.", "rev-vdW-DF2 force constants of an adsorbate by finite differences in our DFT code (68 atoms): 296 s on 16 vCPUs (Intel Xeon)."]}